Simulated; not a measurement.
{"material": "amorphous Ge₃₂As₂₉Se₃₉", "nominal_atomic_percent": {"As": 29.0, "Ge": 32.0, "Se": 39.0}, "how_its_cells_were_made": "A learned potential (a NEP) cooled 6 melts of about 100 atoms (starting temperature 1200 K) at 0.7 K/ps, under 0.3 GPa, and another, PET-MAD, annealed them. VASP, in r²SCAN+rVV10 without spin, then relaxed each glass's atoms and volume at 0 K. The melts were cooled under a load, which was chosen to bring six trial glasses near their measured densities. So fast a quench leaves more disorder than a real glass has, and the composition may really crystallise or unmix.", "cell": "Number 2 of 6. One cell's values scatter about the glass's.", "atoms_in_the_cell": {"As": 30, "Ge": 33, "Se": 40}, "structure": {"method": "A learned potential's quench, last relaxed in r²SCAN+rVV10 by our DFT code.", "cubic_cell_side_angstrom": 14.199, "positions_angstrom": {"As": [[7.96, 5.98, 13.34], [7.17, 4.7, 1.08], [8.93, 0.75, 11.18], [3.84, 13.75, 12.36], [11.76, 11.48, 1.76], [2.58, 10.14, 5.01], [0.92, 10.32, 8.54], [3.16, 2.28, 9.76], [3.79, 13.01, 8.85], [6.7, 2.53, 0.09], [0.68, 2.23, 10.22], [13.96, 9.86, 13.94], [11.85, 11.07, 13.47], [13.5, 9.98, 2.81], [2.7, 13.19, 3.27], [1.2, 11.64, 6.42], [1.77, 12.19, 10.04], [10.41, 9.02, 13.4], [2.89, 0.86, 7.76], [11.2, 9.24, 2.64], [2.97, 11.4, 12.11], [9.13, 4.52, 11.77], [6.73, 1.11, 10.06], [6.73, 4.84, 11.38], [9.09, 3.59, 4.16], [10.08, 1.88, 0.82], [0.46, 0.66, 8.31], [5.22, 3.29, 12.54], [4.49, 9.57, 6.47], [11.36, 4.08, 5.0]], "Ge": [[1.33, 11.8, 14.01], [6.79, 11.02, 10.75], [6.33, 9.21, 9.04], [12.29, 2.52, 0.07], [8.36, 10.03, 0.11], [4.35, 5.46, 13.59], [8.76, 2.45, 13.0], [3.88, 0.45, 1.68], [13.91, 1.91, 3.47], [10.15, 7.11, 4.99], [2.97, 8.93, 8.24], [1.34, 8.04, 5.39], [5.42, 9.28, 1.9], [0.63, 4.25, 8.75], [9.75, 2.01, 9.22], [6.0, 7.38, 12.13], [5.56, 13.23, 10.68], [9.47, 4.09, 1.76], [4.84, 11.93, 6.87], [9.79, 9.39, 11.04], [8.36, 11.97, 3.25], [0.56, 14.06, 0.5], [11.69, 6.61, 9.98], [0.05, 2.59, 6.76], [6.18, 0.51, 4.42], [7.46, 0.17, 7.86], [11.82, 6.19, 13.24], [13.4, 10.67, 5.22], [2.98, 6.84, 2.25], [1.37, 7.14, 13.12], [10.03, 10.5, 4.41], [10.52, 4.34, 7.32], [4.8, 12.73, 4.5]], "Se": [[13.09, 0.51, 13.21], [9.81, 0.26, 7.61], [11.84, 3.14, 8.96], [2.17, 1.63, 0.54], [7.78, 8.5, 1.8], [2.92, 8.33, 0.34], [5.25, 13.45, 0.08], [6.11, 1.61, 6.52], [2.59, 6.88, 7.01], [13.85, 6.51, 0.39], [3.0, 4.24, 8.36], [8.15, 5.65, 4.87], [0.94, 6.7, 3.5], [8.58, 12.28, 0.9], [12.22, 1.8, 5.29], [10.8, 6.01, 1.39], [6.24, 10.93, 3.85], [2.52, 5.49, 11.92], [10.65, 6.63, 7.6], [0.47, 8.94, 11.81], [6.31, 10.12, 13.0], [8.82, 9.02, 5.78], [13.74, 13.88, 2.71], [11.7, 9.11, 9.73], [11.45, 11.93, 5.7], [1.55, 2.55, 4.82], [7.18, 12.06, 7.39], [14.15, 6.41, 9.38], [13.36, 8.5, 6.24], [8.4, 3.69, 8.19], [8.03, 7.82, 10.34], [9.09, 11.65, 10.8], [8.47, 0.05, 3.95], [4.77, 7.57, 3.57], [13.55, 3.56, 1.85], [4.2, 8.54, 10.23], [5.02, 2.07, 3.06], [2.57, 11.24, 1.84], [12.32, 3.89, 12.4], [3.2, 4.67, 1.43]]}}, "density": {"method": "The volume that VASP's r²SCAN+rVV10 gave after the learned potential's quench.", "known_error": "It was about 4% under the measured density in 32 chalcogenide glasses and films.", "g_per_cm3": 4.53}, "thermal_conductivity": {"method": "Calculated by the harmonic theory of Allen and Feldman, in r²SCAN+rVV10 without spin, by our plane-wave PAW DFT code. That relaxed the cell's atoms again at its volume, to 0.003 eV/Å, and found its force constants by perturbation theory, at 300 eV and Γ. They were interpolated to 4×4×4 wavevectors, with the long-ranged forces of the Born charges. A mode's diffusivity sums its couplings to the others by the heat flux, and we gave that sum's delta function a Gaussian's standard deviation of 0.43 meV, which is four spacings of the lower half of the modes. The modes have Bose–Einstein statistics, and the structure is frozen at every temperature. Anharmonicity, the long free paths of sound waves, any electrons' heat and a film's interfaces are left out.", "known_error": "It usually reads low, and it failed its check on changes. For about 35 chalcogenide glasses and films at room temperature, it gave a median of about 0.75 of the measured value, and 0.6 to 1.15 for eight in ten. Most bulk selenides read about 0.7, as did Ge₂Sb₂Te₅, the best-measured film, while one laboratory's films and two Te-rich glasses mostly read high. It followed the changes among bulk Ge–Ga–Se glasses, but among like tellurides it did worse than assuming none. Other temperatures are unchecked, and many such glasses soften or crystallise below 600 K.", "at_300_k_w_per_m_k": 0.176, "along_x_y_and_z_at_300_k_w_per_m_k": [0.191, 0.147, 0.19], "by_temperature_w_per_m_k": {"100 K": 0.156, "150 K": 0.167, "200 K": 0.172, "250 K": 0.174, "300 K": 0.176, "400 K": 0.177, "500 K": 0.178, "600 K": 0.178}}, "dielectric_response": {"method": "Perturbation theory in r²SCAN+rVV10 by our DFT code, on one shifted k-point, with the ions' part from the harmonic modes at Γ. One soft mode can dominate that part in a cell.", "known_error": "These weren't checked against measurements, and defect levels in a quenched cell's gap can inflate them. In 99 chalcogenide cells the electronic constant was a median 6% above that of a method in VASP, and the static one 9%. In this cell, the program warned that the k-points may be too few for this response.", "electronic_dielectric_constant": 9.77, "static_dielectric_constant": 14.1, "mean_born_charges_e": {"As": -0.04, "Ge": 2.05, "Se": -1.66}}, "run_times": ["r²SCAN+rVV10 relaxation, perturbation theory with a field and Allen–Feldman sums in our DFT code (103 atoms): 1,120 s on 16 vCPUs (AMD EPYC)."]}